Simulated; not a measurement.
{"formula": "GeSi3", "space_group": "P-4m2", "property": "a dopant's or impurity's charge states, levels and formation energy", "of": {"defect": "Na on Si's site", "site": ["Si", "2g", 0, 0.5, 0.2549]}, "series": ["Guests on Si's site in GeSi3 (P-4m2)", "Na on Si's site in different crystals"], "results": {"r²SCAN": {"method": {"name": "r²SCAN supercell at one k-point, searched from several starting structures in PBEsol, corrected for its size, and set against HSE06's band edges, with the energies of the states that are stable or nearly so from a larger supercell of 96 atoms at four k-points", "program": "VASP 6.6.1 for the supercells and the alignment of the band edges, and our DFT code for the host's permittivities, gap in HSE06 and competing phases, with our own scripts for the search, the relaxations and the size correction", "known_error": "As it's run here, against 16 measured levels of s and p elements on a site (12 in Si or Ge), this method was 0.09 eV off on average, or 7% of the gap (34% at worst), where guessing mid-gap is 31% off. That passed our mark. It gave no value for 2 more. For impurities of all sorts it missed our pass mark in Ge, since it lacked over a fifth of the levels and it often mistook the change from one guest to another: 29 levels were 24% of the gap off on average, and mostly too high. The tests of the method as it's run here weren't blind: the calculation, and our rules for which values count, were refined after results on those cases had been seen, though nothing was fitted to them. Formation energies were checked only for 8 interstitial 3d metals in Si, and were 0.43 eV (16%) from measured ones on average, and mostly too low.", "formation_energies": "They are VASP's, all raised by 0.02 eV, which is our DFT code's difference from it on single points at a charge of 0, each with its own elements. That is because VASP's PAW files here are lighter."}, "values": {"host_band_gap_in_HSE06_eV": 0.92, "stable_charges": [1, 0, -2], "further_charges_may_be_stable": true, "transition_levels": [{"charges": "+1/0", "above_valence_band_eV": 0.28, "below_conduction_band_eV": 0.65}, {"charges": "0/-2", "above_valence_band_eV": 0.92, "below_conduction_band_eV": 0.0}], "formation_energy_with_fermi_level_at_valence_band_top_eV": {"+3": 4.59, "+2": 3.92, "+1": 3.62, "0": 3.9, "-1": 4.83, "-2": 5.75, "-3": 7.07}, "formation_energy_with_fermi_level_in_mid_gap_eV": 3.9, "growth_for_these_energies": {"favours_the_defect": "most", "chemical_potentials_from_elements_at_0_K_eV": {"Na": -0.42, "Si": 0.0}, "in_equilibrium_with": ["the phases into which the crystal would decompose, in its place", "elemental Ge", "elemental Si", "solid NaGe from the Materials Project"]}, "unpaired_electrons": {"+1": 2, "0": null, "-2": 1}}, "bader_charges": {"method": "Bader's partition of r²SCAN's density in our DFT code, on VASP's structures and spins, in units of e. They are usually much smaller than formal charges.", "doubt": "For this defect, or for many in silicon, our DFT code warned of the partition, or left some electrons in basins without a nucleus. So all these charges may be far off.", "by_the_cell's_charge": {"+1": {"guest": 0.78, "atom_that_it_replaces": 0.17, "nearest_neighbours": [{"element": "Ge", "count": 2, "mean_charge": -0.44, "in_the_perfect_crystal": -0.37}, {"element": "Si", "count": 2, "mean_charge": -0.38, "in_the_perfect_crystal": 0.05}]}, "0": {"guest": 0.78, "atom_that_it_replaces": 0.17, "nearest_neighbours": [{"element": "Ge", "count": 2, "mean_charge": -0.46, "in_the_perfect_crystal": -0.37}, {"element": "Si", "count": 2, "mean_charge": -0.15, "in_the_perfect_crystal": 0.05}]}, "−2": {"guest": 0.78, "atom_that_it_replaces": 0.17, "nearest_neighbours": [{"element": "Ge", "count": 2, "mean_charge": -0.39, "in_the_perfect_crystal": -0.37}, {"element": "Si", "count": 5, "mean_charge": -0.01, "in_the_perfect_crystal": 0.12}]}}}, "second_code": {"method": "Our DFT code repeated the stable states in r²SCAN as single points on VASP's structures and spins, with its own PAW files and its own energies of the elements. It then searched each for a lower electronic state, with the spin free and the atoms held. The structures, the band edges, any change in a larger supercell and any hydrogen-like estimate are taken from the first calculation, so those aren't checked.", "levels_above_valence_band": {"(+1/0)": {"VASP_eV": 0.28, "dft_eV": 0.28, "difference_as_percent_of_the_gap": 0.3}, "(0/−2)": {"VASP_eV": 0.92, "dft_eV": 0.91, "difference_as_percent_of_the_gap": -1.1}}, "formation_energy_from_the_elements_in_mid_gap": {"VASP_eV": 3.46, "dft_eV": 3.48, "difference_as_percent": 0.6}, "search_by_charge": {"+1": "It found no state more than 0.05 eV lower.", "0": "It found no state more than 0.05 eV lower.", "−2": "It found no state more than 0.05 eV lower."}}, "g0w0": {"method": "Our DFT code ran G₀W₀ from r²SCAN, without spin–orbit coupling, on the host's own cell, with a k-mesh of 4×4×3, and on the defect's closed shells, with the supercell's 48 sites and one k-point. A closed shell's quasiparticle gives the level with the atoms held, and our own code corrects that for the cell's size, taking its charge as a point. VASP's energy of the relaxation that follows is added where an electron leaves, and subtracted where one arrives. A level that takes several electrons at once is the mean of its steps. These levels weren't converged in the cell's size or checked against measurements, and a d or f level can depend strongly on the functional from which G₀W₀ starts.", "host's_gap_eV": 1.05, "levels": {"(0/−2)": {"r²SCAN's_level_as_percent_of_HSE06's_gap": 100, "doubt": "Our DFT code warned of this quasiparticle, or it mixes several of r²SCAN's orbitals.", "G₀W₀'s_level_above_its_valence_band_eV": 1.0, "as_percent_of_its_gap": 95, "steps": [{"from_charge": -1, "to_charge": 0, "G₀W₀'s_level_with_the_atoms_held_eV": 0.64, "r²SCAN's_relaxation_energy_eV": 0.22, "change_in_a_larger_supercell_eV": 0.15}, {"from_charge": -1, "to_charge": -2, "G₀W₀'s_level_with_the_atoms_held_eV": 1.29, "r²SCAN's_relaxation_energy_eV": 0.13, "change_in_a_larger_supercell_eV": -0.18}]}}}}, "HSE06": {"method": {"name": "HSE06 supercell at one k-point, with the atoms relaxed from where r²SCAN left them after a search in PBEsol, and also from where the other hybrid did, and corrected for its size, with r²SCAN's changes of energy in a larger supercell of 96 atoms at four k-points", "program": "Our DFT code, after the semilocal runs in VASP 6.6.1, with our own scripts for the search, the relaxations and the size correction", "known_error": "As it's run here, against 18 measured levels of s and p elements on a site (13 in Si or Ge), this method was 0.08 eV off on average, or 9% of the gap (36% at worst), and mostly too high, where guessing mid-gap is 32% off. That passed our mark. For impurities of all sorts it missed our pass mark in Ge, since it lacked over a fifth of the levels and it often mistook the change from one guest to another: 30 levels were 24% of the gap off on average, and mostly too high. The tests of the method as it's run here weren't blind: the calculation, and our rules for which values count, were refined after results on those cases had been seen, though nothing was fitted to them."}, "values": {"host_band_gap_eV": 0.91, "stable_charges": [1, 0, -1, -2], "transition_levels": [{"charges": "+1/0", "above_valence_band_eV": 0.22, "below_conduction_band_eV": 0.69}, {"charges": "0/-1", "above_valence_band_eV": 0.81, "below_conduction_band_eV": 0.1}, {"charges": "-1/-2", "above_valence_band_eV": 0.9, "below_conduction_band_eV": 0.01}]}}, "DD-RSH-CAM": {"method": {"name": "DD-RSH-CAM supercell at one k-point, with the atoms relaxed from where r²SCAN left them after a search in PBEsol, and also from where the other hybrid did, and corrected for its size, with r²SCAN's changes of energy in a larger supercell of 96 atoms at four k-points", "program": "Our DFT code, after the semilocal runs in VASP 6.6.1, with our own scripts for the search, the relaxations and the size correction", "known_error": "As it's run here, against 16 measured levels of s and p elements on a site (13 in Si or Ge), this method was 0.10 eV off on average, or 10% of the gap (42% at worst), and mostly too high, where guessing mid-gap is 31% off. That passed our mark. It gave no value for 2 more. For impurities of all sorts it missed our pass mark in Ge, since it lacked over a fifth of the levels and it often mistook the change from one guest to another: 30 levels were 23% of the gap off on average, and mostly too high. The tests of the method as it's run here weren't blind: the calculation, and our rules for which values count, were refined after results on those cases had been seen, though nothing was fitted to them."}, "values": {"host_band_gap_eV": 0.86, "stable_charges": [1, 0, -1], "transition_levels": [{"charges": "+1/0", "above_valence_band_eV": 0.2, "below_conduction_band_eV": 0.66}, {"charges": "0/-1", "above_valence_band_eV": 0.72, "below_conduction_band_eV": 0.15}]}}}, "formation_energy_from_the_elements_in_mid_gap": {"about": "The guest comes from its element at 0 K, and any atom that it replaces returns to its own, so no compound limits their chemical potentials. The Fermi level is in the middle of HSE06's gap, and each method has its own lowest charge there. The elements have r²SCAN's structures and magnetic orders in each method, but for weak moments and moves worth under 0.05 eV, and any change that r²SCAN found in a larger supercell is added in each. Unless it's noted otherwise, the r²SCAN and rev-vdW-DF2 values are VASP's, shifted by our DFT code's difference from it on single points in r²SCAN. The HSE06 value comes from the same code and supercells as its levels, with no dispersion forces. The rev-vdW-DF2 value comes from single points in VASP on r²SCAN's structures and spins, at each charge within 0.5 eV of the lowest in r²SCAN. HSE06's and rev-vdW-DF2's formation energies haven't been checked against measurements.", "r²SCAN": {"program": "VASP, shifted towards our DFT code", "charge": 0, "energy_eV": 3.48}, "HSE06": {"program": "our DFT code", "charge": 0, "energy_eV": 3.78, "by_charge_with_fermi_level_at_valence_band_top_eV": {"+1": 3.56, "0": 3.78, "−1": 4.6, "−2": 5.5}}, "rev-vdW-DF2": {"program": "VASP, shifted towards our DFT code", "charge": 0, "energy_eV": 3.19}, "agreement": {"on_the_sign": "they agree", "spread_eV": 0.59, "spread_as_percent_of_the_mean_size": 17}}, "explaining_quantities": {"about": "These are for the first supercell, and the charges that came out stable, except those whose energy is only an estimate. Each functional relaxes from the last one's structure, and stops once it's predicted to gain under 8 meV more (16 in r²SCAN, after its first step), so distances may be a few hundredths of an Å off its own minimum, or still the last one's. One k-point can split bonds that should be equal, by as much as 6% for a soft centre in a narrow gap, and so a splitting of that size doesn't show a real distortion. A guest's move off its site may be false too. Orbitals are Kohn–Sham ones at the supercell's one k-point, which misses the band edges, and count from that functional's own valence-band top with no correction for the cell's charge, so they aren't transition levels. The nearest atoms needn't all be bonded.", "host_band_edges_on_r²SCAN's_structure_with_the_mean_potentials_aligned": {"r²SCAN": {"valence_band_top_eV": 0.0, "conduction_band_bottom_eV": 0.57}, "HSE06": {"valence_band_top_eV": -0.23, "conduction_band_bottom_eV": 0.69}}, "host_static_permittivity_in_r²SCAN_principal_values": [12.4, 12.4, 12.4], "r²SCAN": {"moments_and_shares": "within VASP's atomic spheres", "nearest_atoms_of_the_replaced_atom_Å": {"Si": [2.36, 2.36], "Ge": [2.39, 2.39]}, "by_charge": {"+1": {"nearest_atoms_Å": {"Si": [2.66, 2.81], "Ge": [2.88, 2.88]}, "guest_off_its_site_Å": 0.74, "largest_move_of_a_host_atom_Å": 0.98, "the_cell's_moment_μB": 2, "moment_on_the_guest_μB": 0.03, "highest_filled_orbital": {"eV": -0.03, "percent_on_the_guest": 2}, "lowest_empty_orbital": {"eV": 0.5, "percent_on_the_guest": 1}}, "0": {"is_settled": false, "nearest_atoms_Å": {"Si": [2.66, 2.72], "Ge": [2.84, 2.85]}, "guest_off_its_site_Å": 0.74, "largest_move_of_a_host_atom_Å": 1.03, "the_cell's_moment_μB": 1, "moment_on_the_guest_μB": 0.01, "highest_filled_orbital": {"eV": 0.21, "percent_on_the_guest": 2}, "lowest_empty_orbital": {"eV": 0.59, "percent_on_the_guest": 1}}, "-2": {"nearest_atoms_Å": {"Ge": [2.73, 2.84], "Si": [2.77, 2.79, 3.09, 3.3, 3.3]}, "guest_off_its_site_Å": 1.01, "largest_move_of_a_host_atom_Å": 1.32, "the_cell's_moment_μB": 1, "moment_on_the_guest_μB": 0.01, "highest_filled_orbital": {"eV": 0.27, "percent_on_the_guest": 1}, "lowest_empty_orbital": {"eV": 0.64, "percent_on_the_guest": 1}}}}, "HSE06": {"moments_and_shares": "Hirshfeld's and Voronoi's, in our DFT code", "nearest_atoms_of_the_replaced_atom_Å": {"Si": [2.36, 2.36], "Ge": [2.39, 2.39]}, "by_charge": {"+1": {"nearest_atoms_Å": {"Si": [2.68, 2.78], "Ge": [2.89, 2.89]}, "guest_off_its_site_Å": 0.73, "largest_move_of_a_host_atom_Å": 0.97, "the_cell's_moment_μB": 2, "moment_on_the_guest_μB": 0.1, "highest_filled_orbital": {"eV": 0.02, "percent_on_the_guest": 5}, "lowest_empty_orbital": {"eV": 0.85, "percent_on_the_guest": 4}}, "0": {"nearest_atoms_Å": {"Si": [2.67, 2.71], "Ge": [2.85, 2.85]}, "guest_off_its_site_Å": 0.74, "largest_move_of_a_host_atom_Å": 1.04, "the_cell's_moment_μB": 1, "moment_on_the_guest_μB": 0.04, "highest_filled_orbital": {"eV": 0.21, "percent_on_the_guest": 6}, "lowest_empty_orbital": {"eV": 0.93, "percent_on_the_guest": 5}}, "-1": {"nearest_atoms_Å": {"Si": [2.73, 2.74, 3.13, 3.15, 3.27], "Ge": [2.89, 2.92]}, "guest_off_its_site_Å": 1.03, "largest_move_of_a_host_atom_Å": 1.38, "the_cell's_moment_μB": 0, "highest_filled_orbital": {"eV": 0.21, "percent_on_the_guest": 4}, "lowest_empty_orbital": {"eV": 0.98, "percent_on_the_guest": 3}}, "-2": {"nearest_atoms_Å": {"Ge": [2.73, 2.85], "Si": [2.76, 2.78, 3.11, 3.3, 3.31]}, "guest_off_its_site_Å": 0.99, "largest_move_of_a_host_atom_Å": 1.32, "the_cell's_moment_μB": 1, "moment_on_the_guest_μB": 0.04, "highest_filled_orbital": {"eV": 0.26, "percent_on_the_guest": 4}, "lowest_empty_orbital": {"eV": 0.93, "percent_on_the_guest": 5}}}}, "DD-RSH-CAM": {"moments_and_shares": "Hirshfeld's and Voronoi's, in our DFT code", "nearest_atoms_of_the_replaced_atom_Å": {"Si": [2.36, 2.36], "Ge": [2.39, 2.39]}, "by_charge": {"+1": {"nearest_atoms_Å": {"Si": [2.69, 2.77, 3.33, 3.33], "Ge": [2.88, 2.88]}, "guest_off_its_site_Å": 0.76, "largest_move_of_a_host_atom_Å": 1.0, "the_cell's_moment_μB": 0, "highest_filled_orbital": {"eV": -0.11, "percent_on_the_guest": 5}, "lowest_empty_orbital": {"eV": 0.86, "percent_on_the_guest": 5}}, "0": {"nearest_atoms_Å": {"Si": [2.67, 2.7, 3.33], "Ge": [2.84, 2.84]}, "guest_off_its_site_Å": 0.76, "largest_move_of_a_host_atom_Å": 1.07, "the_cell's_moment_μB": 1, "moment_on_the_guest_μB": 0.04, "highest_filled_orbital": {"eV": 0.19, "percent_on_the_guest": 6}, "lowest_empty_orbital": {"eV": 0.84, "percent_on_the_guest": 5}}, "-1": {"nearest_atoms_Å": {"Si": [2.73, 2.73, 3.12, 3.14, 3.26], "Ge": [2.88, 2.92]}, "guest_off_its_site_Å": 1.04, "largest_move_of_a_host_atom_Å": 1.39, "the_cell's_moment_μB": 0, "highest_filled_orbital": {"eV": 0.16, "percent_on_the_guest": 4}, "lowest_empty_orbital": {"eV": 0.98, "percent_on_the_guest": 3}}}}}, "structure": {"host": {"relaxed_in": "r²SCAN", "relaxed_by": "our DFT code", "cell": {"a": 3.886, "c": 5.493}, "sites": [["Ge", "1a", 0, 0, 0], ["Si", "1c", 0.5, 0.5, 0.5], ["Si", "2g", 0, 0.5, 0.2549]], "starting_structure": "an ordered model of a disordered alloy, made by putting other elements into a structure from the Materials Project or the Crystallography Open Database and relaxing it with the learned potential PET-OMat"}, "defect_in_r²SCAN": {"supercell_vectors_Å": [[-3.886, -7.771, -5.493], [3.886, -7.771, 5.493], [-7.771, 3.886, 5.493]], "the_16_nearest_atoms_from_the_guest_by_charge_Å": {"+1": [["Si", 2.32, 0.02, 1.3], ["Si", -2.66, 0.0, 0.89], ["Ge", -0.42, 1.9, -2.12], ["Ge", -0.43, -1.89, -2.12], ["Si", 1.57, -2.01, 2.17], ["Si", 1.55, 2.03, 2.17], ["Si", 3.55, 0.02, -0.65], ["Si", -2.38, -1.96, 2.11], ["Si", -2.39, 1.96, 2.11], ["Si", -0.38, -3.75, -0.57], ["Si", -0.42, 3.75, -0.57], ["Ge", -0.42, -1.92, 3.5], ["Ge", -0.43, 1.95, 3.5], ["Si", 1.53, 3.87, 0.72], ["Si", 1.56, -3.85, 0.73], ["Si", 1.53, -1.94, -3.45]], "0, not settled": [["Si", 2.2, 0.08, 1.49], ["Si", -2.56, 0.04, 0.9], ["Ge", -0.58, 1.94, -2.0], ["Ge", -0.59, -1.91, -2.02], ["Si", 1.4, -1.95, 2.31], ["Si", 1.35, 2.07, 2.3], ["Si", 3.4, 0.06, -0.47], ["Si", -0.55, -3.71, -0.44], ["Si", -0.59, 3.77, -0.43], ["Si", -2.56, -1.86, 2.23], ["Si", -2.57, 1.95, 2.23], ["Si", 1.38, -1.9, -3.32], ["Si", 1.38, 1.99, -3.32], ["Ge", -0.6, -1.88, 3.63], ["Si", 1.39, -3.81, 0.87], ["Ge", -0.62, 2.0, 3.64]], "-2": [["Ge", -0.01, 2.1, -1.74], ["Si", -1.95, -0.97, 1.71], ["Si", 1.96, -0.96, 1.74], ["Ge", -0.01, -2.7, -0.9], ["Si", -0.03, 3.05, 0.48], ["Si", -2.02, 1.01, -2.41], ["Si", 2.0, 1.01, -2.43], ["Si", 1.95, 1.0, 3.07], ["Si", -1.99, 0.95, 3.08], ["Si", 1.91, 2.97, 1.79], ["Si", -1.98, 2.94, 1.8], ["Si", 3.9, -0.92, 0.48], ["Si", -3.94, -0.92, 0.49], ["Ge", 3.87, 1.02, -0.93], ["Ge", -3.92, 1.01, -0.94], ["Si", -1.95, -2.86, -2.35]]}}}, "notes": {"on all the methods": ["Charges from +3 to −3 were calculated, in a supercell of 48 atoms whose images lie 10.3 Å apart. There, at one mean-value k-point, away from Γ, VASP relaxed 107 defect structures with PBEsol, and then, with r²SCAN, the best at each charge that the defect held. A relaxation stops, often at its first step in the second functional, once it is predicted to gain under 4 meV more in the first or 8 meV in the second (16 after its first step), and that gain is counted. One that runs out of steps may have up to 50 meV left. The size correction (after Kumagai and Oba) uses a static permittivity of 12.4. Of the structures in PBEsol, 48 began from random distortions on the reported site, at charges of +1, 0, −1 and −2. Where PBEsol left other forms near the best there, the lowest few were relaxed in r²SCAN too. Of the forms from PBEsol, the best with the guest on its site was also relaxed in r²SCAN, however high it lay, at +3. That stage found no clearly lower state that is counted. Since the first supercell's size can decide between close structures, ten more of them, at charges of +1, 0, −1 and −2, were relaxed in r²SCAN in a larger one too. No clearly lower state came of that. Each of two sites of Si had its own search through the charges. The numbers here are for the site Si2, on which the defect costs least in r²SCAN, to within 0.05 eV, at a charge of 0.", "The levels on the other site are only for information, and are from r²SCAN's energies in the first supercell, counted from HSE06's valence-band top. On Si1 it costs 0.57 eV more in mid-gap, and has (+1/0) at 0.43 eV; (0/−1) at 0.75 eV.", "Only the nearest neighbours are listed, so longer bonds may be left out.", "An element's sites are numbered in the order in which the structure lists them.", "Every value leaves out spin–orbit coupling, which in r²SCAN narrows the host's gap by 0.04 eV (7%).", "The host was relaxed with its symmetry kept. On a coarser k-mesh that both codes took, VASP's gap with the supercell's PAW files differs from our DFT code's in HSE06 by +0.010 eV (+1.1%), and in DD-RSH-CAM by +0.031 eV (+3.5%).", "DD-RSH-CAM's share of exact exchange comes from the electronic permittivity in r²SCAN, and wasn't made self-consistent. Fitted to the screening in the random-phase approximation on r²SCAN's bands, its inverse range is 1.23 Å⁻¹.", "The search can still miss a lower structure. In 91 settled defects of a random sample, twelve further random starting structures at each charge that they held lowered the least energy at some Fermi level by over 0.1 eV in 11, in r²SCAN's first supercell. The median of those falls was 0.4 eV (17% of the gap), and the largest 1.9 eV. Counting unstable charges too, 27 of 424 states fell by over 0.1 eV. This record's values include no such further random structures.", "To scale any error here, 0.1 eV is 11% of this crystal's gap in HSE06. The tests and other runs of ours that the methods' notes cite mostly used earlier builds of the programs."], "on r²SCAN": ["Aligned by the mean electrostatic potential, HSE06's valence-band top lies 0.23 eV below r²SCAN's, and its conduction-band bottom 0.12 eV above r²SCAN's, whose gap is 0.57 eV with the supercell's settings. Unless it is said below, a deep level stays put while those edges move, so its depth changes by that edge's shift.", "With r²SCAN, VASP also relaxed the states that are stable or nearly so in a larger supercell, of 96 atoms whose images lie 13.5 Å apart, and corrected them likewise. That changed their energies by +0.37 eV at +1, +0.19 eV at 0, +0.35 eV at −1 and +0.17 eV at −2. In that cell they and the perfect crystal were last relaxed with four k-points in place of one, which by itself changed their energies by up to 0.14 eV. The results include those changes, while the structures and the relaxation that follows a capture are the first cell's. Any other charge takes the change of the nearest one that was repeated. Counting from the valence-band top, the first cell alone gave (+1/0) at 0.45 eV; (0/−1) at 0.77 eV. A still larger cell might move (+1/0) and the formation energy by up to as much again, either way.", "Where one more hole or electron leaves the structure and the other spins much as they were, the number of such carriers that are taken to move with their band edge grows by at most one, and beyond the stable charges it doesn't fall. ", "The level (0/−2) takes more than one electron at once, but there the charge −1 lies 0.00 eV higher, so near that a negative U isn't shown.", "At a charge of −2, with one unpaired electron and 50% of the atoms' spin on one Ge and one Si, it has 2 Ge at 2.73 to 2.84 Å and 5 Si at 2.77 to 3.30 Å, where Si had 2 Si at 2.36 Å and 2 Ge at 2.39 Å, and lies 1.0 Å off the site, and one Ge atom has moved 1.3 Å away from the defect's site. At a charge of 0, with one unpaired electron and 48% of the atoms' spin on one Si and one Ge, it has 2 Si at 2.66 to 2.72 Å and 2 Ge at 2.84 Å, where Si had 2 Si at 2.36 Å and 2 Ge at 2.39 Å, and lies 0.7 Å off the site, and one Si atom has moved 1.0 Å away from the defect's site. At a charge of +1, with two unpaired electrons and 52% of the atoms' spin on two Si, it has 2 Si at 2.66 to 2.81 Å and 2 Ge at 2.88 Å, where Si had 2 Si at 2.36 Å and 2 Ge at 2.39 Å, and lies 0.7 Å off the site, and one Si atom has moved 1.0 Å away from the defect's site.", "These energies put the crystal 8 meV per atom above its competing phases of other formulas, which is within the functional's error, so it is taken as level with them, which narrows the chemical potentials' range or fixes them.", "At a charge of +1 the defect can capture an electron from the conduction-band bottom, which frees 0.65 eV. The atoms then move, by 2.3 amu^½ Å in mass-weighted distance, and give 0.15 eV to phonons, so the emission peaks at 0.49 eV. By the forces that set off that motion, the phonons' mean energy is 24 meV, and so the Huang–Rhys factor is 6.3. That makes the band 0.14 eV wide at half its height in the cold, and 0.22 eV at 300 K. The two states' parabolas cross 0.39 eV up, which is the classical barrier to capture without light. Any error in HSE06's gap passes into these energies. Stiff modes rule the phonons' mean energy, so the Huang–Rhys factor is a lower bound. In our tests of an earlier version of this method in GaN, emission peaks were 0.15 to 0.9 eV too low, or 4 to 26% of its gap. This capture's relaxation rests on one k-point in the first supercell, and has no usable check on more. ", "The spin isn't settled, since in the first supercell, with three unpaired electrons the charge of 0 lies only about 0.06 eV higher than with one. That near the conduction-band bottom, and at so high a charge, (0/−2) may not lie in the gap at all, given the error of the correction for the cell's size.", "The supercell's shape and volume were held, and the strain around this Na reaches its images, so the formation energies may be too high or too low.", "At a charge of +3, +2 and −3, where it isn't stable, the last carriers may be the band's own, which only so small a cell holds near the defect. The size correction reaches 1.6 eV in the first supercell, so the energy at a charge of −3 is less sure. The level (0/−2) lies inside r²SCAN's own conduction band, and would leave the gap if it moved with that edge to HSE06's.", "The chemical potentials rest on energies at 0 K in r²SCAN, by our DFT code, of the elements, the host and any competing phases, each relaxed within its symmetry and searched for lower magnetic states in small cells. Those phases were picked from lists of known and predicted crystals by earlier calculations and learned potentials' estimates, so one may have been missed. Unmeasured cells that seem to be only the host with a little of the guest weren't counted."], "on HSE06": ["Our DFT code then relaxed the perfect cell and nine of the defect's structures in HSE06, on the same lattice. The perfect cell's atoms hardly moved. The valence-band top and the gap of 0.91 eV are HSE06's by our DFT code for the crystal's own cell, whose atoms were relaxed likewise, but on a k-mesh and with its symmetry kept. That narrowed the gap by 0.01 eV.", "At each structure's end our DFT code searched for a lower electronic state, with the net spin free. The atoms were held in that search, so it can miss a state that is lower only once they have moved. For the states that count it found none more than 0.03 eV lower.", "At a charge of +1 the defect was also relaxed from the structure and spin that it has in DD-RSH-CAM, which gave no clearly lower state that it holds tightly.", "With r²SCAN, VASP also relaxed the states that are stable or nearly so in a larger supercell, of 96 atoms whose images lie 13.5 Å apart, and corrected them likewise. That changed their energies by +0.37 eV at +1, +0.19 eV at 0, +0.35 eV at −1 and +0.17 eV at −2. In that cell they and the perfect crystal were last relaxed with four k-points in place of one, which by itself changed their energies by up to 0.14 eV. HSE06 wasn't run in that cell, and its energies at those charges are given the same changes. A still larger cell might move a level by up to as much again, either way. Any other charge takes the change of the nearest one that was repeated.", "As the Fermi level rises through the gap, the defect's charge goes from +1 to 0, then −1, then −2. (+1/0) lies 0.22 eV above the valence-band top and 0.69 eV below the conduction-band bottom. (0/−1) lies 0.81 eV above the valence-band top and 0.10 eV below the conduction-band bottom. (−1/−2) lies 0.90 eV above the valence-band top and 0.01 eV below the conduction-band bottom.", "Counting from the valence-band top, the study from r²SCAN's energies, in HSE06's gap of 0.92 eV on r²SCAN's structure, has (+1/0) at 0.28 eV; (0/−2) at 0.92 eV.", "At a charge of −2, with one unpaired electron and 41% of the atoms' spin on one Ge and one Si, it has 2 Ge at 2.73 to 2.85 Å and 5 Si at 2.76 to 3.31 Å, where Si had 2 Si at 2.36 Å and 2 Ge at 2.39 Å, and lies 1.0 Å off the site, and one Ge atom has moved 1.3 Å away from the defect's site. At a charge of −1, it has 5 Si at 2.73 to 3.27 Å and 2 Ge at 2.89 to 2.92 Å, where Si had 2 Si at 2.36 Å and 2 Ge at 2.39 Å, and lies 1.0 Å off the site, and one Si atom has moved 1.4 Å away from the defect's site. At a charge of 0, with one unpaired electron and 51% of the atoms' spin on one Si and two Ge, it has 2 Si at 2.67 to 2.71 Å and 2 Ge at 2.85 Å, where Si had 2 Si at 2.36 Å and 2 Ge at 2.39 Å, and lies 0.7 Å off the site, and one Si atom has moved 1.0 Å away from the defect's site. At a charge of +1, with two unpaired electrons and 43% of the atoms' spin on two Si, it has 2 Si at 2.68 to 2.78 Å and 2 Ge at 2.89 Å, where Si had 2 Si at 2.36 Å and 2 Ge at 2.39 Å, and lies 0.7 Å off the site, and one Si atom has moved 1.0 Å away from the defect's site.", "At a charge of +3 it can rearrange, but the best such structure that was found misses being stable by 0.56 eV where it comes nearest: it has 4 Si at 2.79 to 3.35 Å and 2 Ge at 2.86 to 3.02 Å, where Si had 2 Si at 2.36 Å and 2 Ge at 2.39 Å, and lies 0.7 Å off the site.", "The defect's own relaxation in HSE06 gained 0.01 eV at +3, 0.01 eV at +2, 0.01 eV at +1, 0.01 eV at 0, 0.01 eV at −1, 0.01 eV at −2 and 0.01 eV at −3.", "At a charge of +1 the defect can capture an electron from the conduction-band bottom, which frees 0.69 eV. The atoms then move, by 2.6 amu^½ Å in mass-weighted distance, and give 0.17 eV to phonons, so the emission peaks at 0.52 eV. By the forces that set off that motion, the phonons' mean energy is 24 meV, and so the Huang–Rhys factor is 7.2. That makes the band 0.15 eV wide at half its height in the cold, and 0.23 eV at 300 K. The two states' parabolas cross 0.39 eV up, which is the classical barrier to capture without light. Any error in HSE06's gap passes into these energies. Stiff modes rule the phonons' mean energy, so the Huang–Rhys factor is a lower bound. This hybrid's light, as it's calculated here, wasn't checked against measurement. This capture's relaxation rests on one k-point in the first supercell, and has no usable check on more. ", "That near the conduction-band bottom, and at so high a charge, (−1/−2) may not lie in the gap at all, given the error of the correction for the cell's size.", "The charge −1 is stable by only 0.04 eV, which is within this method's error, so it may not be stable at all."], "on DD-RSH-CAM": ["Our DFT code then relaxed the perfect cell and nine of the defect's structures in DD-RSH-CAM, on the same lattice. The perfect cell's atoms hardly moved. The valence-band top and the gap of 0.86 eV are DD-RSH-CAM's by our DFT code for the crystal's own cell, whose atoms were relaxed likewise, but on a k-mesh and with its symmetry kept. That narrowed the gap by 0.03 eV. DD-RSH-CAM's share of exact exchange falls from 100% at short range to 8% at long range, which is the inverse of the crystal's electronic permittivity, and is half way between at 0.4 Å.", "At each structure's end our DFT code searched for a lower electronic state, with the net spin free. The atoms were held in that search, so it can miss a state that is lower only once they have moved. At a charge of +1 the state that counts is that search's, with opposed moments and no net spin, and lies 0.03 eV below the state with two unpaired electrons from which the search began, which is part of its gain on relaxing.", "At a charge of +1 the defect was also relaxed from the structure and spin that it has in HSE06, which gave no clearly lower state that it holds tightly.", "With r²SCAN, VASP also relaxed the states that are stable or nearly so in a larger supercell, of 96 atoms whose images lie 13.5 Å apart, and corrected them likewise. That changed their energies by +0.37 eV at +1, +0.19 eV at 0, +0.35 eV at −1 and +0.17 eV at −2. In that cell they and the perfect crystal were last relaxed with four k-points in place of one, which by itself changed their energies by up to 0.14 eV. DD-RSH-CAM wasn't run in that cell, and its energies at those charges are given the same changes. A still larger cell might move a level by up to as much again, either way. Any other charge takes the change of the nearest one that was repeated.", "As the Fermi level rises through the gap, the defect's charge goes from +1 to 0, then −1. (+1/0) lies 0.20 eV above the valence-band top and 0.66 eV below the conduction-band bottom. (0/−1) lies 0.72 eV above the valence-band top and 0.15 eV below the conduction-band bottom.", "Counting from the valence-band top, the study from r²SCAN's energies, in HSE06's gap of 0.9 eV, has (+1/0) at 0.28 eV; (0/−2) at 0.92 eV. That puts (+1/0) 0.65 eV and (0/−2) 0.00 eV below HSE06's conduction-band bottom.", "At a charge of −1, it has 5 Si at 2.73 to 3.26 Å and 2 Ge at 2.88 to 2.92 Å, where Si had 2 Si at 2.36 Å and 2 Ge at 2.39 Å, and lies 1.0 Å off the site, and one Si atom has moved 1.4 Å away from the defect's site. At a charge of 0, with one unpaired electron, it has 2 Si at 2.67 to 2.70 Å and 2 Ge at 2.84 Å, where Si had 2 Si at 2.36 Å and 2 Ge at 2.39 Å, and lies 0.8 Å off the site, and one Si atom has moved 1.1 Å away from the defect's site. At a charge of +1, it has 2 Si at 2.69 to 2.77 Å and 2 Ge at 2.88 Å, where Si had 2 Si at 2.36 Å and 2 Ge at 2.39 Å, and lies 0.8 Å off the site, and one Si atom has moved 1.0 Å away from the defect's site.", "At a charge of −3 it can rearrange, but the best such structure that was found misses being stable by 0.45 eV where it comes nearest: it has 2 Ge at 2.74 Å and 4 Si at 2.74 to 3.30 Å, where Si had 2 Si at 2.36 Å and 2 Ge at 2.39 Å, and lies 1.0 Å off the site, and one Ge atom has moved 1.3 Å away from the defect's site.", "The defect's own relaxation in DD-RSH-CAM gained 0.01 eV at +3, 0.01 eV at +2, 0.05 eV at +1, 0.02 eV at 0, 0.01 eV at −1, 0.01 eV at −2 and 0.01 eV at −3.", "At a charge of +1 the defect can capture an electron from the conduction-band bottom, which frees 0.66 eV. The atoms then move, by 2.7 amu^½ Å in mass-weighted distance, and give 0.14 eV to phonons, so the emission peaks at 0.53 eV. By the forces that set off that motion, the phonons' mean energy is 20 meV, and so the Huang–Rhys factor is 6.8. That makes the band 0.12 eV wide at half its height in the cold, and 0.20 eV at 300 K. The two states' parabolas cross 0.51 eV up, which is the classical barrier to capture without light. Any error in DD-RSH-CAM's gap passes into these energies. Stiff modes rule the phonons' mean energy, so the Huang–Rhys factor is a lower bound. This hybrid's light, as it's calculated here, wasn't checked against measurement. This capture's relaxation rests on one k-point in the first supercell, and has no usable check on more. "]}, "run_times": ["HSE06 single point, with a search for lower states, in our DFT code, 2 runs (48 atoms): 77 to 610 s each on 8 vCPUs (AMD EPYC, Intel Xeon).", "HSE06 relaxation, with a search for lower states, in our DFT code, 10 runs (48 atoms): 35 to 899 s each on 8 vCPUs (AMD EPYC, Intel Xeon).", "HSE06 band edges of the host in our DFT code (4 atoms): 4 s on 16 vCPUs (AMD EPYC).", "HSE06 relaxation of the host's own cell in our DFT code (4 atoms): 11 s on 8 vCPUs (Intel Xeon).", "HSE06 band edges of the host in our DFT code (4 atoms): 14 s on 8 vCPUs (Intel Xeon).", "DD-RSH-CAM single point, with a search for lower states, in our DFT code, 2 runs (48 atoms): 107 to 282 s each on 8 vCPUs (Intel Xeon).", "DD-RSH-CAM relaxation, with a search for lower states, in our DFT code, 10 runs (48 atoms): 55 to 3,294 s each on 8 vCPUs (AMD EPYC, Intel Xeon).", "DD-RSH-CAM band edges of the host in our DFT code (4 atoms): 4 s on 16 vCPUs (AMD EPYC).", "DD-RSH-CAM relaxation of the host's own cell in our DFT code (4 atoms): 11 s on 8 vCPUs (AMD EPYC).", "DD-RSH-CAM band edges of the host in our DFT code (4 atoms): 12 s on 8 vCPUs (Intel Xeon).", "HSE06 single point of a reference in our DFT code, 2 runs (1 to 2 atoms): 7 to 14 s each on 8 vCPUs (AMD EPYC).", "r²SCAN single point, with a search for lower states, in our DFT code, 4 runs (48 atoms): 43 to 75 s each on 8 vCPUs (AMD EPYC, Intel Xeon).", "r²SCAN single point of a reference in our DFT code, 2 runs (1 to 2 atoms): 2 to 6 s each on 8 vCPUs (AMD EPYC).", "G₀W₀ of the host in our DFT code (4 atoms): 14 s on 16 vCPUs (Intel Xeon).", "G₀W₀ of a doped supercell in our DFT code (48 atoms): 73 s on 16 vCPUs (Intel Xeon)."]}